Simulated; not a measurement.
{"material": "amorphous HfSiO₄", "defect": "Y in place of Hf", "method": "These results are calculated by density functional theory, in the hybrid HSE06 unless a key names another functional. The film is modelled by 6 periodic cells, with no surface, which were chosen from 8 for a low energy, a wide gap and few dangling bonds. First the learned potential PET-MAD-S 1.6 quenched them from the melt at about 70 K/ps, with springs to keep hot anions from pairing. r²SCAN then aged each by keeping whichever of over 100 local disturbances lowered it, and r²SCAN+rVV10 relaxed it to zero stress. Plain r²SCAN then relaxed its atoms once more. Each site is a random Hf atom of a cell. The film only relaxes about the defect, and isn't melted or annealed with it, so an impurity that was there during growth may be bonded otherwise. Our plane-wave PAW DFT code relaxed each charge at fixed volume and spin, first in r²SCAN (500 eV) from distorted starts and from the neighbouring charges' structures, and then in HSE06 (450 eV) from the best of those, at Γ. Spin–orbit coupling and zero-point motion are left out. Charged cells have Kumagai and Oba's correction, and vertical levels that of Gake et al., both in our own code, with the film's dielectric constants from perturbation theory in r²SCAN, at Γ in one to three of its cells.", "known_error": "In our tests, mostly on vacancies, H and main-group guests in oxides and nitrides, a site's thermodynamic level in HSE06 moved by 0.05 eV in VASP at the same structures (root mean square), by 0.2 in a cell four times as large, and by 0.2 with 60% more starts, which moved a mean of six sites by 0.1. Most hardly moved, and a few by 1 eV or more. Those starts moved HSE06's vertical levels by 0.4 eV, and formation energies in both HSE06 and r²SCAN by 0.2, apart from two sites in Si₃N₄. Where we compared them, HSE06's gaps of such cells lay from about 1.5 eV under measured ones (SiO₂ and AlN) to about 1 over (Nb₂O₅), so whether a level near an edge is in a real film's gap isn't settled.", "check_against_measurements": "In HSE06, eleven vertical levels in amorphous oxides were 0.9 eV from measured absorption, photoemission and detrapping energies (root mean square), which misses our bar of 0.6, though an absorption also has the attraction that these leave out. The error in a change was 1.2 eV, against 2.1 for predicting none. HSE06's thermodynamic levels in two silicate glasses failed against redox potentials in melts: under 80% of pairs were in order, and changes were worse than predicting none. A melt compensates each charge and these cells don't, and the errors follow the defect's charge, by about 1 eV for each unit.", "definitions": "A level is the Fermi level at which two relaxed charges are equal in energy, whatever barrier lies between them. A vertical level keeps the atoms of its first charge, and has no attraction between electron and hole. Each method's edges are its own highest filled and lowest empty levels of the same cell with nothing added. They can be tail states, and they and the film's own traps can lie on the miscoordinated atoms that a fast quench leaves. U is the level at which a charge gains an electron less that at which it loses one. It is given only at sites where every carrier is on or beside the defect, and the spin on the Y changes in both steps with no bond between anions made or broken, so its mean needn't be the difference of the mean levels. A carrier counts as spread if under about half of it lies in a sphere of 15 atoms' volume. So small a cell can't hold a shallow, hydrogen-like state. A state with no unpaired electron is spin-restricted. Each method has its own state of each charge, which is the lowest that it found, except that one with a spread carrier has to be 0.7 eV lower to count, and one with a carrier trapped elsewhere 0.5 eV. Charges that weren't tried can be lower, as the film itself can trap further carriers. A bond is any contact within 0.45 Å of the covalent radii's sum that no third atom bridges at over 80°. Formation energies have the Fermi level at the method's own valence edge, and exchange atoms with hcp Y and hcp Hf. They leave out what the glass itself gained, where undoing the defect shows a gain. If the Y held all the change, its formal valence would be the charge plus 4. An atom's spin or share is that in its Voronoi cell.", "charges_tried": ["0", "−1"], "site": "3 of 6", "place_angstrom": [1.2, 1.51, 1.29], "bonds_of_the_Hf_that_was_there_in_r2scan": "O at 1.92, O at 1.93, O at 1.94, O at 1.99, O at 2.68 Å", "the_host_cells_atoms_by_number_of_bonds_in_r2scan": {"Hf": {"5": 3, "6": 9, "7": 6}, "O": {"2": 35, "3": 35, "4": 2}, "Si": {"4": 18}}, "structure_before_relaxing_made_from_the_r2scan_host": {"lattice_angstrom": [[11.518, -0.113, 0.34], [-0.113, 11.461, 0.199], [0.34, 0.199, 11.289]], "positions_angstrom": {"Hf1": [7.66, 9.2, 2.18], "Hf2": [6.88, 6.23, 3.73], "Hf3": [9.66, 10.24, 7.6], "Hf4": [7.88, 3.55, 4.8], "Hf5": [10.28, 5.76, 9.98], "Hf6": [1.87, 8.16, 2.47], "Hf7": [10.61, 1.58, 5.61], "Hf8": [9.3, 8.92, 10.45], "Hf9": [7.27, 6.75, 11.38], "Hf10": [7.3, 0.22, 5.04], "Hf11": [2.53, 3.62, 5.85], "Hf12": [2.42, 6.29, 8.42], "Hf13": [11.29, 7.45, 7.28], "Hf14": [5.84, 5.38, 6.86], "Hf15": [1.48, 0.86, 7.5], "Hf16": [9.59, 0.59, 2.69], "Hf17": [4.98, 1.98, 6.75], "O18": [6.54, 9.59, 6.0], "O19": [5.34, 0.03, 6.17], "O20": [5.98, 5.49, 8.83], "O21": [7.21, 1.67, 10.68], "O22": [5.86, 9.75, 2.57], "O23": [10.62, 7.07, 11.47], "O24": [10.53, 7.1, 2.91], "O25": [0.44, 6.56, 8.76], "O26": [6.72, 6.99, 5.91], "O27": [11.37, 9.42, 6.47], "O28": [9.76, 3.47, 5.84], "O29": [6.53, 2.09, 5.36], "O30": [7.47, 4.14, 2.76], "O31": [2.27, 10.68, 8.38], "O32": [4.5, 3.94, 6.6], "O33": [4.78, 9.69, 8.24], "O34": [9.92, 5.5, 7.9], "O35": [4.1, 11.14, 3.84], "O36": [10.92, 6.75, 5.5], "O37": [9.6, 9.0, 1.24], "O38": [0.94, 3.48, 1.36], "O39": [8.79, 10.44, 9.35], "O40": [4.07, 6.64, 6.83], "O41": [8.59, 7.06, 9.86], "O42": [3.47, 5.2, 9.66], "O43": [3.64, 10.18, 10.57], "O44": [4.86, 0.98, 9.79], "O45": [3.94, 9.11, 5.83], "O46": [4.98, 6.28, 3.23], "O47": [0.95, 9.36, 3.75], "O48": [2.9, 8.11, 9.14], "O49": [2.88, 7.24, 4.4], "O50": [5.47, 6.03, 11.29], "O51": [6.28, 4.71, 4.91], "O52": [9.72, 2.86, 8.24], "O53": [4.51, 0.02, 1.01], "O54": [0.67, 8.42, 0.95], "O55": [7.76, 8.18, 4.07], "O56": [0.88, 2.35, 5.79], "O57": [3.36, 9.27, 2.07], "O58": [7.47, 6.99, 1.95], "O59": [11.11, 0.34, 1.5], "O60": [1.78, 7.71, 6.72], "O61": [3.01, 4.6, 4.2], "O62": [3.63, 1.87, 4.95], "O63": [3.06, 2.02, 7.4], "O64": [8.87, 5.54, 4.36], "O65": [5.37, 3.51, 10.48], "O66": [1.83, 4.95, 7.04], "O67": [8.08, 4.77, 0.2], "O68": [8.18, 10.69, 3.71], "O69": [2.5, 6.3, 2.16], "O70": [0.56, 1.94, 8.87], "O71": [9.82, 1.42, 10.4], "O72": [8.67, 0.18, 6.36], "O73": [10.49, 8.63, 8.75], "O74": [10.81, 3.91, 10.33], "O75": [2.63, 1.03, 11.13], "O76": [8.84, 8.62, 6.59], "O77": [10.95, 2.26, 3.45], "O78": [10.83, 11.32, 4.65], "O79": [7.52, 8.84, 11.43], "O80": [8.19, 11.25, 1.25], "O81": [11.07, 0.33, 7.19], "O82": [8.67, 1.66, 4.22], "O83": [1.79, 11.28, 5.4], "O84": [9.98, 4.26, 1.9], "O85": [8.54, 2.22, 1.32], "O86": [6.26, 2.34, 8.23], "O87": [11.47, 4.84, 3.86], "O88": [7.74, 4.32, 6.9], "O89": [2.12, 1.01, 2.9], "Si90": [3.19, 7.68, 5.93], "Si91": [7.57, 8.34, 5.68], "Si92": [10.4, 6.05, 4.17], "Si93": [11.27, 3.71, 2.73], "Si94": [9.3, 4.13, 7.3], "Si95": [10.69, 7.78, 1.45], "Si96": [8.47, 3.89, 1.51], "Si97": [5.95, 2.17, 9.79], "Si98": [3.33, 9.64, 9.08], "Si99": [4.42, 10.41, 2.42], "Si100": [5.05, 9.92, 6.68], "Si101": [5.02, 5.05, 10.07], "Si102": [3.41, 5.94, 3.43], "Si103": [0.46, 10.37, 4.87], "Si104": [4.0, 0.22, 10.91], "Si105": [8.57, 1.3, 11.39], "Si106": [2.99, 0.63, 4.18], "Si107": [10.66, 2.5, 9.55], "Y108": [1.2, 1.51, 1.29]}}, "gap_in_hse06_ev": 6.04, "gap_in_r2scan_ev": 4.88, "levels": [{"charges": "0/−1", "above_valence_edge_in_hse06_ev": 1.39, "below_conduction_edge_in_hse06_ev": 4.64, "above_valence_edge_in_r2scan_ev": 0.67, "notes_on_hse06": ["Here the spin changes on the atoms beside the Y, and hardly on the Y itself."]}], "vertical_levels": [{"from_charge": "0", "to_charge": "−1", "above_valence_edge_in_hse06_ev": 3.27, "below_conduction_edge_in_hse06_ev": 2.77}, {"from_charge": "−1", "to_charge": "0", "above_valence_edge_in_hse06_ev": 0.13, "below_conduction_edge_in_hse06_ev": 5.91}], "states_in_hse06": [{"charge": "0", "unpaired_electrons": 1, "carriers": "on or beside the defect", "lowest_of_the_charges_tried_at_fermi_levels": "below 1.39 eV", "formation_energy_in_r2scan_ev": 2.7, "bonds_of_the_added_Y": "O at 2.06, O at 2.10, O at 2.21, O at 2.29, O at 2.74, O at 2.86 Å", "atoms_with_most_spin": [{"atom": "O59", "spin": 0.75, "from_the_added_atom_angstrom": 2.2, "bonds": "Hf at 2.02, Y at 2.21 Å"}, {"atom": "O77", "spin": 0.23, "from_the_added_atom_angstrom": 2.7, "bonds": "Si at 1.65, Hf at 2.06, Y at 2.74 Å"}], "other_minima": [{"uncorrected_energy_over_this_in_hse06_ev": 0.57, "unpaired_electrons": 1}], "unpaired_electrons_tried_in_either_method": [1], "starts": {"HSE06": 3, "r²SCAN": 10}, "largest_force_ev_per_angstrom": 0.035, "relaxed_positions_of_atoms_that_moved_over_0.15_angstrom": {"Hf3": [9.87, 10.2, 7.67], "Hf5": [10.31, 6.01, 9.78], "Hf7": [10.65, 1.58, 5.99], "Hf9": [7.1, 6.72, 11.38], "Hf10": [7.41, 0.23, 5.22], "Hf12": [2.49, 6.15, 8.32], "Hf13": [11.4, 7.44, 7.14], "Hf15": [1.63, 0.78, 8.35], "O21": [7.07, 1.51, 10.79], "O22": [5.8, 10.09, 2.17], "O23": [10.62, 7.25, 11.36], "O25": [0.55, 6.56, 8.63], "O31": [2.36, 10.41, 8.48], "O33": [4.88, 9.52, 8.22], "O34": [9.98, 5.58, 7.75], "O35": [4.15, 11.36, 3.72], "O36": [11.1, 6.68, 5.37], "O38": [0.88, 3.73, 1.02], "O39": [9.08, 10.47, 9.44], "O42": [3.39, 4.98, 9.61], "O43": [3.84, 9.95, 10.57], "O44": [4.86, 0.85, 9.69], "O45": [4.08, 9.07, 5.77], "O47": [0.74, 9.37, 3.68], "O48": [3.1, 7.86, 9.17], "O50": [5.3, 5.98, 11.25], "O52": [9.94, 2.85, 8.05], "O53": [3.91, 0.18, 0.91], "O56": [0.84, 2.49, 5.53], "O58": [7.31, 7.05, 1.94], "O63": [2.99, 1.83, 7.52], "O65": [5.27, 3.38, 10.53], "O67": [7.64, 4.72, 0.31], "O70": [0.53, 2.21, 9.25], "O71": [9.63, 1.62, 10.37], "O72": [8.85, 0.16, 6.53], "O73": [10.39, 8.38, 8.7], "O74": [10.43, 4.14, 10.21], "O75": [2.39, 0.7, 10.39], "O76": [8.99, 8.67, 6.46], "O77": [10.84, 2.24, 2.86], "O78": [10.84, 11.44, 4.81], "O81": [11.36, 0.33, 7.53], "O82": [8.8, 1.65, 4.38], "O83": [1.89, 11.23, 5.16], "O84": [9.83, 4.38, 1.67], "O85": [8.37, 2.24, 1.39], "O87": [11.35, 4.73, 3.66], "O89": [2.2, 1.4, 2.88], "Si93": [11.19, 3.77, 2.36], "Si96": [8.3, 3.91, 1.51], "Si98": [3.47, 9.39, 9.09], "Si99": [4.29, 10.6, 2.3], "Si104": [3.86, 0.06, 10.66], "Si106": [2.99, 0.77, 4.09], "Si107": [10.56, 2.66, 9.59], "Y108": [1.5, 1.72, 0.97]}}, {"charge": "−1", "unpaired_electrons": 0, "lowest_of_the_charges_tried_at_fermi_levels": "above 1.39 eV", "formation_energy_in_r2scan_ev": 3.37, "correction_included_in_hse06_ev": 0.25, "bonds_of_the_added_Y": "O at 2.08, O at 2.13, O at 2.15, O at 2.34, O at 2.56 Å", "unpaired_electrons_tried_in_either_method": [0], "starts": {"HSE06": 1, "r²SCAN": 7}, "largest_force_ev_per_angstrom": 0.025, "relaxed_positions_of_atoms_that_moved_over_0.15_angstrom": {"Hf3": [9.88, 10.21, 7.69], "Hf5": [10.29, 6.02, 9.79], "Hf7": [10.62, 1.59, 5.99], "Hf9": [7.09, 6.76, 11.39], "Hf10": [7.45, 0.24, 5.2], "Hf12": [2.48, 6.17, 8.32], "Hf13": [11.39, 7.44, 7.15], "Hf15": [1.63, 0.8, 8.37], "Hf16": [9.74, 0.57, 2.74], "O18": [6.67, 9.59, 6.11], "O21": [7.05, 1.49, 10.75], "O22": [5.78, 10.03, 2.22], "O23": [10.62, 7.23, 11.38], "O25": [0.54, 6.56, 8.64], "O27": [11.52, 9.45, 6.53], "O31": [2.36, 10.43, 8.47], "O33": [4.88, 9.55, 8.22], "O34": [9.96, 5.59, 7.76], "O35": [4.14, 11.34, 3.72], "O36": [11.09, 6.67, 5.38], "O38": [0.83, 3.68, 0.98], "O39": [9.08, 10.47, 9.45], "O42": [3.41, 4.99, 9.58], "O43": [3.83, 9.98, 10.57], "O45": [4.08, 9.07, 5.78], "O47": [0.76, 9.34, 3.74], "O48": [3.09, 7.89, 9.17], "O50": [5.29, 6.02, 11.23], "O52": [9.93, 2.84, 8.04], "O53": [3.97, 0.17, 0.92], "O56": [0.82, 2.49, 5.53], "O58": [7.3, 7.06, 1.95], "O59": [11.16, -0.01, 1.66], "O63": [2.97, 1.85, 7.49], "O67": [7.62, 4.76, 0.31], "O70": [0.51, 2.23, 9.26], "O71": [9.62, 1.6, 10.37], "O72": [8.84, 0.14, 6.57], "O73": [10.39, 8.38, 8.72], "O74": [10.38, 4.13, 10.2], "O75": [2.35, 0.7, 10.42], "O76": [9.0, 8.65, 6.48], "O77": [10.78, 2.31, 2.87], "O78": [10.86, 11.43, 4.86], "O81": [11.36, 0.34, 7.56], "O82": [8.85, 1.64, 4.48], "O83": [1.91, 11.22, 5.2], "O84": [9.81, 4.43, 1.66], "O85": [8.34, 2.28, 1.34], "O87": [11.38, 4.78, 3.62], "O89": [2.15, 1.32, 2.86], "Si93": [11.16, 3.8, 2.34], "Si96": [8.29, 3.93, 1.49], "Si98": [3.46, 9.41, 9.09], "Si99": [4.28, 10.58, 2.31], "Si104": [3.83, 0.09, 10.69], "Si106": [2.97, 0.75, 4.08], "Si107": [10.54, 2.66, 9.59], "Y108": [1.16, 1.56, 1.04]}}]}